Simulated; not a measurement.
{"formula": "CoNi2Be3", "space_group": "Cmmm", "property": "electric field gradients and quadrupole couplings", "method": {"name": "r²SCAN", "program": "dft", "known_error": "In our tests on 74 crystals, 83 quadrupole couplings of various elements lay typically 10% from the measured ones, and within 25% four times in five, though small ones can be far off."}, "caution": "Some of these results are doubtful; see the notes after them.", "structure": {"cell": {"a": 3.648, "b": 10.942, "c": 5.156}, "sites": [["Co", "4i", 0, 0.3348, 0], ["Ni", "2a", 0, 0, 0], ["Ni", "2d", 0, 0, 0.5], ["Ni", "4j", 0, 0.3343, 0.5], ["Be", "4l", 0, 0.5, 0.2442], ["Be", "8n", 0, 0.1687, 0.2421]], "relaxed_in": "r²SCAN", "starting_structure": "a guess, made by putting other elements into another crystal's structure, and relaxing or resizing it with learned potentials"}, "values": {"sites": null}, "ground_state": {"method": "r²SCAN", "program": "dft", "energy_above_hull_meV_per_atom": 0, "magnetic_order": "none"}, "notes_on_the_results": {"notes": ["The gradients are for atoms at rest. Vzz is the tensor's principal value of largest size, in 10²¹ V/m², and η its asymmetry. C_Q is the size of eQVzz/h, for ⁵⁹Co, which has spin 7/2 and Q = +420 mb (Stone, IAEA, INDC(NDS)-0833, 2021). A site's number counts its element's sites in the structure's order. None is given as a value, since a gradient at Co didn't settle.", "The gradient at Co didn't settle, since its Vzz of about −0.26 changes by 0.10 on a coarser mesh of k-points.", "Vzz at other sites: Ni1 −0.80 (with η = 0.97, so of unsure sign), Ni2 −0.27, Ni3 −0.77, Be1 +0.06 (with η = 0.87, so of unsure sign), Be2 +0.04 (with η = 0.98, so of unsure sign). Vzz at Ni2 is unsure, since it changes much with the k-points.", "At another element's site that isn't called unsure, a coarser mesh of k-points may change the gradient by up to a quarter, or by 0.04 × 10²¹ V/m² where it is small."]}, "run_times": {"this_property": ["r²SCAN single point with electric field gradients (12 atoms, 1,728 k-points): 17 s on 16 vCPUs (Intel Xeon).", "r²SCAN single point with electric field gradients (12 atoms, 900 k-points): 49 s on 4 vCPUs (Intel Xeon).", "Together these used 7.8 vCPU-minutes."]}}